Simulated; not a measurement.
{"formula": "GdPtSb", "space_group": "F-43m", "property": "relaxed structure and formation energy", "method": {"name": "r²SCAN", "program": "our DFT code", "known_error": "On compounds other than oxides and halides in our tests, it missed measured formation enthalpies by 0.06 eV per atom and volumes by 1.6% on average. Its competing phases and elements may have used one too. Put on one zero, their energies agreed within 0.13 meV per atom in nine of ten, but about one magnetic run in fifty ended in another state."}, "notes": ["A learned potential took the relaxation's first steps, and DFT finished it. No distortion of lower symmetry was looked for, except any that an order of spins or orbitals brings, so the crystal may be unstable against one.", "The values with spin–orbit coupling rest on a further run, with no atom moved and the spins started along c. All the others leave it out. In our tests on six compounds, our DFT code and VASP differed by 0.01 eV per atom on average in the coupling's effect on the formation energy.", "The hull is built from a list of measured and predicted phases of these elements, in the same method. Most of those were relaxed by a learned potential and then loosely by DFT, which in a few left the potential's cell as it was.", "In our tests the cohesive energies of 22 transition metals missed by 0.4 eV per atom on average, and a compound carries its elements' errors in proportion.", "The formation energy is relative to ferromagnetic hcp Gd, fcc Pt and rhombohedral Sb.", "The relaxed crystal is itself among the listed phases, one from the Materials Project.", "Its gap is called direct or indirect in the zone of the magnetic cell, which is twice as large as the crystal's primitive cell and folds its bands.", "Its two gaps alone don't show whether spin–orbit coupling has inverted the bands.", "With spin–orbit coupling a gap in r²SCAN is usually too narrow, unless the bands are inverted, so it needn't be nearer the real one than the gap without.", "r²SCAN can choose the wrong magnetic order, or give one to a crystal that really has none."], "caution": "Some of these results are doubtful; see the notes after them.", "structure": {"cell": {"a": 6.629}, "sites": [["Gd", "4a", 0, 0, 0], ["Pt", "4c", 0.25, 0.25, 0.25], ["Sb", "4b", 0.5, 0.5, 0.5]], "relaxed_in": "r²SCAN", "before_relaxation": {"source": "a calculated one from the Materials Project", "space_group": "F-43m", "cell": {"a": 6.629}, "sites": [["Gd", "4a", 0, 0, 0], ["Pt", "4c", 0.25, 0.25, 0.25], ["Sb", "4b", 0.5, 0.5, 0.5]]}}, "values": {"formation_energy_eV_per_atom": -1.3, "energy_above_hull_meV_per_atom": 0, "cohesive_energy_eV_per_atom": 5.38, "band_gap_eV": 0.38, "gap_is_direct": true, "least_direct_gap_eV": 0.38, "density_g_per_cm3": 10.81, "volume_Å3_per_atom": 24.27, "magnetic_order": "antiferromagnetic", "kind_of_order_is_decided_in_this_method": true, "net_moment_μB_per_formula_unit": 0.0, "formation_energy_with_spin_orbit_eV_per_atom": -1.282, "band_gap_with_spin_orbit_eV": 0.2, "dimensions_of_bonding": 3, "is_polar": false, "nearest_neighbours_Å": {"Gd–Pt": 2.87, "Pt–Sb": 2.87}, "neighbours": {"Gd": "4 Pt at 2.87 Å and 6 Sb at 3.31 Å", "Pt": "4 Sb at 2.87 Å and 4 Gd at 2.87 Å", "Sb": "4 Pt at 2.87 Å and 6 Gd at 3.31 Å"}, "lowest_mixture_of_other_formulas": [{"formula": "Gd3Pt3Sb4", "space_group": "I-43d", "share_of_atoms": 0.667, "formation_energy_eV_per_atom": -1.105, "structure_is_by_analogy": true}, {"formula": "GdPt2", "space_group": "Cmcm", "share_of_atoms": 0.2, "formation_energy_eV_per_atom": -1.161, "structure_is_from": "our own calculations"}, {"formula": "GdSb", "space_group": "Fm-3m", "share_of_atoms": 0.133, "formation_energy_eV_per_atom": -1.351, "structure_is_from": "the Materials Project"}], "energy_above_that_mixture_meV_per_atom": -151}, "notes_on_the_results": {"notes": ["Learned potentials relaxed some other structures of this formula and put them higher, and DFT didn't calculate them, so one may still be lower. Of those with another symmetry than this one, the nearest are in space groups P6_3mc and P-6m2, and are estimated to lie about 90 and 135 meV per atom higher.", "Without spin–orbit coupling, a narrow gap in r²SCAN of a compound of Sb, Te, Hg or Tl can be too wide as well as too narrow."]}, "run_times": {"relaxation_and_ground_state": ["Our DFT code, r²SCAN single point, 9 runs (spin-polarised): from 5 s (3 atoms, 5×5×5 k-mesh) to 30 s (12 atoms, 128 k-points, light settings) on 4 vCPUs, summing to 94 s.", "Our DFT code, r²SCAN relaxation (3 atoms, 6×6×6 k-mesh, spin-polarised, 4 steps): 8 s on 4 vCPUs (Intel Xeon).", "Our DFT code, r²SCAN single point with band energies (6 atoms, 256 k-points, bands at 98 k-points, spin-polarised): 15 s on 16 vCPUs (AMD EPYC).", "Our DFT code, r²SCAN single point with band energies, 2 runs (6 atoms, 256 k-points, bands at 3 k-points, spin-polarised): 9 to 14 s each on 4 vCPUs (AMD EPYC).", "Our DFT code, r²SCAN+SOC single point with band energies (6 atoms, 108 k-points, bands at 8 k-points): 1.9 min on 4 vCPUs (AMD EPYC).", "Our DFT code, r²SCAN+SOC single point with band energies (6 atoms, 108 k-points, with a search for the band edges over many further k-points): 2.1 min on 16 vCPUs (AMD EPYC).", "Together these used 54 vCPU-minutes."]}}